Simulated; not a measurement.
{"formula": "Hf3Ir2AuAl3", "space_group": "P-62m", "property": "Bader charges", "method": {"name": "r²SCAN, with Bader's analysis of the density", "program": "our DFT code", "known_error": "In our tests on over 100 crystals, our DFT code's and VASP's mean charges of an element differed by 0.01 e in the median, and by about 0.3 e at most, in perchlorates, where our DFT code's match a calculation with all the electrons."}, "notes": ["A Bader charge is not an oxidation state: in a salt it's usually smaller, and in an alloy it also counts how the atoms share the space.", "Our own script averages the atoms' charges, and gives any maximum of the density on a bond between two like atoms of a non-metal or metalloid to those atoms.", "Electrons between the atoms, as in an electride, count as an atom's unless the density has a maximum there.", "The values leave out spin–orbit coupling."], "values": {"mean_charges_e": {"Hf": 1.71, "Ir": -3.27, "Au": -3.16, "Al": 1.52}, "mean_basin_volumes_Å3": {"Hf": 13.5, "Ir": 29.7, "Au": 30.6, "Al": 8.6}}, "structure": {"cell": {"a": 7.272, "c": 3.409}, "sites": [["Hf", "3f", 0.3996, 0, 0], ["Ir", "2d", "1/3", "2/3", 0.5], ["Au", "1a", 0, 0, 0], ["Al", "3g", 0.7266, 0, 0.5]], "relaxed_in": "r²SCAN", "starting_structure": "a calculated one from the Open Quantum Materials Database"}, "ground_state": {"method": "r²SCAN", "program": "our DFT code", "energy_above_hull_meV_per_atom": 38, "magnetic_order": "none"}, "run_times": {"this_property": ["Our DFT code, r²SCAN single point with Bader charges (9 atoms, 686 k-points): 45 s on 4 vCPUs (AMD EPYC)."]}}